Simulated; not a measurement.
{"formula": "Pd8AgGe2", "space_group": "Immm", "property": "optical response and colour of a metal", "method": {"name": "r²SCAN", "program": "dft", "known_error": "In our tests on 21 metals, its reflectance near 633 nm missed the measured one by 4 percentage points in the median, but by 19 to 28 in copper, TiN and AuAl₂, and in an earlier test by 38 in VN."}, "notes": ["The spectrum is that of independent particles, without local fields or spin–orbit coupling. The free electrons' damping isn't calculated, but taken as 0.1 eV. The transitions between bands are smeared by 0.1 eV, and their lifetimes, which would smooth peaks and dips, are left out.", "A reflectance is a flat surface's at normal incidence, and the colour is that of its mirror reflection in daylight. They and ε are means over polarisations. The film is free-standing and has that mean ε, and the sunlight is AM1.5G. The sphere is far smaller than the wavelength, and a value for a range is a mean over photon energy.", "The lowest plasmon is taken as the first energy at which ε₁ rises through zero with an ε₂ under 2, or under 5 if that zero is sharp."], "values": {"unscreened_plasma_energy_of_free_electrons_eV": 4.38, "least_unscreened_plasma_energy_over_polarisations_eV": 4.14, "polarisation_of_plasmon_and_onset": "along a", "lowest_plasmon_eV": null, "interband_onset_eV": null, "reflectance_percent": {"450 nm": 56, "550 nm": 61, "633 nm": 65, "650 nm": 66}, "permittivity_at_633_nm": {"ε1": -10, "ε2": 20}, "interband_ε2": {"0.5 eV": 84, "0.75 eV": 52, "1 eV": 39, "1.25 eV": 35, "1.5 eV": 29, "2 eV": 19, "3 eV": 10, "5 eV": 5.4}, "plasmonic_quality_−ε1/ε2_at_633_nm": 0.52, "colour_CIELAB": {"L*": 83, "a*": 2, "b*": 5, "C*": 5}, "sunlight_absorbed_by_an_opaque_piece_percent": 35, "daylight_through_a_10_nm_film_percent": 26, "width_of_hyperbolic_range_eV": 0.0, "absorption_of_a_small_sphere_in_water_um2_per_um3": {"400 to 700 nm": 19, "700 to 1350 nm": 4.3}, "mean_interband_ε2_from_800_to_2500_nm": 44}, "structure": {"cell": {"a": 4.017, "b": 6.985, "c": 12.028}, "sites": [["Pd", "4g", 0, 0.3043, 0], ["Pd", "4i", 0, 0, 0.151], ["Pd", "8l", 0, 0.2206, 0.3363], ["Ag", "2b", 0, 0.5, 0.5], ["Ge", "4j", 0.5, 0, 0.3139]], "relaxed_in": "r²SCAN", "starting_structure": "a guess, made by putting other elements into a known structure and scaling its cell"}, "ground_state": {"method": "r²SCAN", "program": "dft", "energy_above_hull_meV_per_atom": 36, "magnetic_order": "none"}, "notes_on_the_results": {"notes": ["The free electrons' plasma energy is 4.38 eV (4.6 along a, 4.4 along b and 4.1 along c). The plasmon is given for light polarised along a, where the crystal conducts best. That polarisation's ε₁ first rises through zero at 7.08 eV, but with an ε₂ of 3.6 that is too damped to count as a plasmon. With such a loss a zero counts only if its width is under a fifth of its energy, and this one's width is 6.32 eV. That polarisation has no plasmon up to 24 eV.", "For light polarised along a, the ε₂ of the transitions between bands is already over 1 at 0.3 eV, the lowest energy that is looked at, so no onset is given.", "At 633 nm, depending on the polarisation, it reflects 66% along a, 63% along b and 66% along c, a contrast of 3 points.", "The absorption of a small sphere of it in water has no strong, clear peak between 0.5 and 5 eV, but rises to 79 μm² per μm³ by 5 eV. The sphere's plasmon needs ε₁ near −3.5 and a small ε₂.", "From 6.93 eV to 7.77 eV, ε₁ is negative for one polarisation and positive for another, and that is the widest of several such stretches. But to count as hyperbolic it has to be larger in size than ε₂ in both, and no such range is 0.05 eV wide. Within that stretch it comes nearest at 7.21 eV, where ε is 0.16 + 3.5i along a, −0.17 + 4.0i along b and 0.15 + 3.7i along c."]}, "run_times": {"this_property": ["r²SCAN single point with independent-particle optics (11 atoms, 432 k-points, 189 bands, k·p interpolation between the k-points): 4.0 min on 4 vCPUs (AMD EPYC)."]}}